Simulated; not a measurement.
{"formula": "Sr2BiScO6", "space_group": "P2_1/c", "property": "Seebeck coefficient against doping and temperature", "of": {"carriers": "holes"}, "method": {"name": "Boltzmann equation at a constant relaxation time, on r²SCAN's bands with spin–orbit coupling", "program": "The DFT code and BoltzTraP2 26.3.1", "known_error": "In our only tests with gaps over 1 eV in r²SCAN, on three oxides and TiCoSb, whose gaps reach 2.2 eV, it fell short of all 14 measured coefficients, typically by a third. Our checks add no k-points between the lines that a note describes, so a value can occasionally be off by several times what they show, above all where many bands cross near an edge, as in a supercell."}, "notes": ["Each mass is that of one parabolic band with as many holes and the same conductivity or Seebeck coefficient.", "The values without an axis are for grains of all orientations side by side. In so low a symmetry the axes are the conductivity's principal ones, which are found anew at each doping and temperature.", "While one sign of carrier conducts, the coefficient depends on how the relaxation time changes with energy, and not on its length. The second set of values has scattering in proportion to the density of states, which in doped crystals missed measurements by more, nearly always falling short, and sometimes had the wrong sign.", "Doping only moves the Fermi level in the static crystal's bands, which is crude at 10²¹ per cm³. Phonon drag and polarons are left out, and whether the crystal can be so doped or so heated isn't calculated.", "The remaining notes are on the crystal's structure and ground state.", "The gap in r²SCAN is typically 20 to 30% too narrow, by our tests."], "caution": "Some of these results are doubtful; see the notes after them.", "structure": {"cell": {"a": 5.785, "b": 5.827, "c": 10.029, "beta": 125.2}, "sites": [["Sr", "4e", 0.2574, 0.0331, 0.7502], ["Bi", "2a", 0, 0, 0], ["Sc", "2d", 0.5, 0, 0.5], ["O", "4e", 0.1755, 0.0186, 0.2499], ["O", "4e", 0.252, 0.714, 0.0393], ["O", "4e", 0.3254, 0.2139, 0.0393]], "relaxed_in": "r²SCAN", "starting_structure": "a calculated one from the Alexandria database"}, "values": {"net_doping_per_cm3": [1e+18, 1e+19, 1e+20, 1e+21], "seebeck_coefficient_microvolt_per_K": {"300 K": [788, 590, 392, 199], "600 K": [863, 664, 466, 270], "900 K": [907, 708, 510, 313]}, "seebeck_coefficient_with_scattering_by_density_of_states_microvolt_per_K": {"300 K": [730, 532, 334, 148], "600 K": [831, 633, 435, 242], "900 K": [888, 690, 492, 296]}, "seebeck_coefficient_by_axis_microvolt_per_K": {"best conducting": {"300 K": [777, 579, 381, 187], "600 K": [874, 675, 477, 280], "900 K": [912, 714, 515, 318]}, "second": {"300 K": [800, 602, 404, 212], "600 K": [856, 658, 460, 264], "900 K": [null, null, null, null]}, "third": {"300 K": [788, 590, 392, 199], "600 K": [857, 659, 460, 263], "900 K": [901, 703, 504, 307]}}, "conductivity_over_relaxation_time_1e18_per_ohm_m_s": {"300 K": [0.0067, 0.067, 0.67, 6.2], "600 K": [0.0045, 0.045, 0.45, 4.3], "900 K": [0.0036, 0.036, 0.36, 3.5]}, "conductivity_over_relaxation_time_by_axis_1e18_per_ohm_m_s": {"best conducting": {"300 K": [0.0073, 0.073, 0.72, 6.5], "600 K": [0.0049, 0.049, 0.48, 4.7], "900 K": [0.0041, 0.041, 0.41, 4.0]}, "second": {"300 K": [0.0066, 0.066, 0.66, 6.3], "600 K": [0.0045, 0.045, 0.45, 4.2], "900 K": [null, null, null, null]}, "third": {"300 K": [0.0063, 0.063, 0.63, 5.8], "600 K": [0.0041, 0.041, 0.41, 3.9], "900 K": [0.0032, 0.032, 0.32, 3.1]}}, "fermi_level_below_the_valence_band_top_eV": {"300 K": [-0.18, -0.12, -0.06, 0.01], "600 K": [-0.41, -0.3, -0.18, -0.05], "900 K": [-0.67, -0.49, -0.31, -0.13]}, "conductivity_mass_in_electron_masses": {"300 K": [4.2, 4.2, 4.2, 4.5], "600 K": [6.3, 6.3, 6.3, 6.6], "900 K": [7.8, 7.8, 7.8, 8.0]}, "seebeck_mass_in_electron_masses": {"300 K": [9.8, 9.8, 9.8, 9.5], "600 K": [8.7, 8.7, 8.7, 8.6], "900 K": [8.2, 8.2, 8.2, 8.1]}, "highest_power_factor_over_relaxation_time_1e10_W_per_m_K2_s": {"300 K": 25, "600 K": 31, "900 K": 34}, "doping_at_that_power_factor_per_cm3": {"300 K": 1e+21, "600 K": 1e+21, "900 K": 1e+21}, "seebeck_coefficient_at_that_power_factor_microvolt_per_K": {"300 K": 199, "600 K": 270, "900 K": 313}, "gap_of_these_bands_eV": 2.69}, "ground_state": {"method": "r²SCAN", "program": "dft", "energy_above_hull_meV_per_atom": 0, "magnetic_order": "none"}, "notes_on_the_results": {"notes": ["The bands have a gap of 2.69 eV, against a gap of 2.66 eV without spin–orbit coupling.", "Within 0.3 eV of their top, the valence bands have maxima at the zone-boundary point k = (0.5, 0.5, −0.5) (one valley), at the zone-boundary point k = (0.5, 0, 0) (one valley, 0.01 eV lower), at the zone-boundary point k = (0.5, 0.5, −0.5) (one valley, 0.02 eV lower), at the zone-boundary point k = (0, 0, 0.5) (one valley, shared by 2 bands, 0.02 eV lower) and further off at other points. Here k is in the reciprocal axes of the conventional cell. Valleys with a barrier of under 15 meV between them count as one. Where two bands cross, the interpolation can make the crossing look like a valley.", "The sums count the calculated bands' states within 1.2 eV of the band edges, with BoltzTraP2's limit on the Fermi function's argument (fd._FD_XMAX) set to 60. For the second set, our script finds the mean squared velocity at each energy in bins of 0.005 meV, on up to eight randomly shifted k-meshes.", "BoltzTraP2 interpolated the bands from 727 k-points that symmetry leaves distinct, and misses further points near the edges by about 2 meV. The crystal's lattice planes lie up to 8.2 Å apart, so each k-point near a band edge was put on a line of 12 across the zone, at right angles to those planes. As a check, the sums were repeated with lines of half as many, and with a Fourier series that is smoother from one line to the next, each time with other random shifts. That changes the given tables of Seebeck coefficients and conductivities by 4% or less, with a coefficient's size taken as at least 86 μV/K and at most 500. Any that it changes by over 5%, or doesn't give, is null, as is an axis's coefficient wherever its conductivity is. So is any mass or power factor that rests on one, or itself changes by over 10%, or whose best doping isn't settled.", "The highest power factor is sought among the dopings of 10¹⁷ to 10²¹ per cm³ that give the coefficient the carriers' own sign, and leave the Fermi level within 0.5 eV of the gap. At 300, 600 and 900 K it is still rising at one of those limits."]}, "run_times": {"this_property": ["r²SCAN+SOC single point with band energies, 3 runs (20 atoms, 36 k-points): from 16 s (bands at 19 k-points) to 87 s (bands at 212 k-points) on 16 vCPUs (AMD EPYC), summing to 2.2 min.", "r²SCAN+SOC single point with band energies, 2 runs (20 atoms, 36 k-points, bands at 243 k-points): 65 s to 4.0 min each on 16 vCPUs (Intel Xeon).", "BoltzTraP2, band interpolation and Boltzmann transport, 3 runs (20 atoms, 19 bands): from 30 s (727 irreducible k-points) to 37 s (406 irreducible k-points) on 4 vCPUs (AMD EPYC), summing to 99 s.", "BoltzTraP2, band interpolation and search for valleys (20 atoms, 19 bands, 247 irreducible k-points): 3 s on 4 vCPUs (Intel Xeon).", "Together these used 2.0 vCPU-hours."]}}